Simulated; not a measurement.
{"formula": "Ca2N", "space_group": "R-3m", "property": "the elastic constants, and the bulk, shear and Young's moduli", "method": {"name": "small strains, starting from the crystal as relaxed in PBE+D3", "program": "our DFT code", "run_in": "PBE+D3", "as_run": ["Our DFT code strained the relaxed crystal, in PBE+D3."], "by_quantity": ["bulk modulus: PBE+D3, Hill's mean"], "in_general": "The cell is strained slightly along each independent direction, its atoms are relaxed, and the elastic constants are read from the stresses, in the ground state's own method and magnetic order. The moduli are Hill's means for a dense polycrystal at 0 K. They say how a perfect crystal gives at first, and nothing of when it yields or breaks. Our DFT code, VASP or ABINIT gives the forces and stresses, and our own scripts fit the constants to them. Outside our DFT code they also relax the atoms, and they correct VASP's stress for its cutoff."}, "notes": ["Our DFT code strained the relaxed crystal, in PBE+D3."], "caution": "Some of these results are doubtful; see the notes after them.", "structure": {"cell": {"a": 3.562, "c": 18.78}, "sites": [["Ca", "6c", 0, 0, 0.2666], ["N", "3a", 0, 0, 0]], "relaxed_in": "PBE+D3", "starting_structure": "a measured one from the Crystallography Open Database"}, "values": {"bulk_modulus_in_GPa": 38, "shear_modulus_in_GPa": 17, "Young's_modulus_in_GPa": 44}, "notes_on_the_results": {"notes": ["Elastic constants in GPa (atoms relaxed under strains of about 2%, x along a and y in the plane of a and b): C₁₁ = 105, C₁₂ = 28.8, C₁₃ = 6.9, C₃₃ = 61.5, C₄₄ = 4.3, C₁₄ = −1.7.", "A polycrystal, by Hill's mean: bulk modulus 37.6 GPa, shear modulus 16.9 GPa, Young's modulus 44.1 GPa, Poisson's ratio 0.30. The crystal is so anisotropic that the mean is only a rough guide, since Reuss's and Voigt's bounds put the shear modulus between 9.1 and 24.7 GPa."]}, "run_times": {"this_calculation": ["Our DFT code, PBE+D3 relaxation in a fixed cell for the elastic constants, 4 runs (3 atoms, 21×21×21 k-mesh): from 25 s (4 steps) to 53 s (3 steps) on 16 vCPUs (AMD EPYC), summing to 2.4 min."]}}